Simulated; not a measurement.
{"material": "amorphous SiO₂/largely crystalline HfO₂ with an oxide layer of 50% B and 50% Bi", "family": "dipole layers between amorphous silica and largely crystalline hafnia", "design": {"dopant": "Bi", "codopant": "B", "share": 50}, "added_cations_1e14_per_cm2": {"B": 3.63, "Bi": 3.63}, "method": "Learned potentials made this structure. NEP89 quenched the two films, and PET-MAD relaxed them, and then, with every mass set to 25 u, melted the middle of the stack at 5000 K, held it at 3200 K for 4.5 ps, cooled it to 1400 K in 9 ps and then to 100 K, and relaxed it. r²SCAN at 500 eV (PAW, Γ point, dipole correction) then relaxed it for up to 12 steps, towards 0.12 eV/Å. Atoms tagged 0 stayed where the potentials put them, and those tagged 2 moved as one body. The undoped stacks' and crystalline oxides' values were calculated beforehand in the DFT code, with the same PAW files. A threshold shift is the vacuum step of a blank, which is the same stack with a layer of HfO₂, less this stack's.", "check_against_measurements": "This method missed its check: for six elements, differences between mean shifts were 0.32 V off, where 0.25 was allowed and predicting no change gives 0.44. That supports a large change's direction, and not its size. The other quantities are unchecked. No measured shift was compared for B. No measured shift was compared for Bi.", "limits": "There is no silicon channel, gate metal or fixed charge, and the layer was put at the interface by hand. The potentials have no explicit long-range electrostatics. PET-MAD's energies favour large dipoles more than r²SCAN's do, so it probably exaggerates differences between layers. The slab's free faces can set its gap. The melt's height is fixed by an assumed volume for each oxide, which the added thickness mostly repeats.", "note": "This is one small glass. Its step scatters from glass to glass by 0.6 to 1.2 V, depending on the layer, so only the mean of many is a prediction. A state's shares are as the DFT code divides it among the atoms, and another division would give other shares.", "zero_of_the_shifts": "The blank only adds HfO₂ to HfO₂, which should shift nothing, yet its vacuum step lies 0.26 ± 0.05 V from that of the stack with no layer, for an unknown cause. So the zero of these shifts is unsure by about that much, and those from the blank were mostly more negative than the measured ones.", "threshold_shift_of_all_cells_V": {"mean": -0.601, "standard_error": 0.066, "cells": 128, "mean_from_the_stack_with_no_layer": -0.336}, "r2SCAN": {"vacuum_step_hafnia_less_silica_eV": 0.055, "slab_gap_eV": 3.409, "highest_filled_state_shares": {"O": 0.95, "Si": 0.0, "Hf": 0.05, "B": 0.0, "Bi": 0.0}, "lowest_empty_state_shares": {"O": 0.43, "Si": 0.02, "Hf": 0.03, "B": 0.01, "Bi": 0.51}, "threshold_shift_V": -1.757, "largest_force_left_eV_per_angstrom": 0.112, "dopants": {"B": {"effective_coordination_number": 2.91, "oxygen_bond_angstrom": 1.369, "share_of_its_oxygens_on_Si": 0.3, "share_of_its_oxygens_on_Hf": 0.5}, "Bi": {"effective_coordination_number": 3.54, "oxygen_bond_angstrom": 2.176, "share_of_its_oxygens_on_Si": 0.36, "share_of_its_oxygens_on_Hf": 0.64}}, "Si_O_Si_bridges": 43, "oxygens_on_one_Si": 10, "O_O_bonds": 0}, "structure_from_the_learned_potentials": {"cell_angstrom": [10.5, 10.5, 29.0], "elements": "O O O O O Si Si Si Si O Si Si O O O O O O O O Si Si O O Si Si O O O O Si O O Si Si O O Si O O Si Si Si Si O Si O O O O O O Si Si O O O Si O O O O O Si O O O O O Si O O Hf O Hf Hf Hf Hf O O O O O O O O O O O Hf O O O O O O O O O O O O O O Hf Hf Hf O O O O O Hf Hf Hf O O O O O Hf Hf Hf Hf Hf Hf O Hf O Hf Hf O O O O O Hf Hf O O Hf O O O B O O B B O O O O O Bi O O O Bi B Bi O O Bi", "tags": "01101001111001001110010101100011110000111111101110000111000000000011100122111121112121122122212112121221121221212121121212212222112211112122211211111111111111111111", "positions_angstrom": [[1.5, 6.109, 8.549], [0.334, 0.92, 11.619], [9.544, 9.29, 11.61], [9.453, 1.032, 5.222], [7.064, 4.628, 17.984], [4.208, 8.184, 6.227], [9.647, 2.476, 6.017], [9.606, 4.19, 10.27], [10.36, 6.65, 11.65], [5.732, 6.35, 11.781], [6.864, 3.686, 9.295], [3.072, 6.487, 8.416], [7.533, 4.379, 7.918], [8.084, 3.699, 10.379], [8.498, 3.562, 5.603], [2.8, 2.696, 7.541], [2.282, 1.506, 9.874], [1.889, 2.737, 12.267], [1.727, 4.752, 13.826], [9.347, 2.106, 7.58], [7.524, 4.675, 6.332], [1.354, 3.167, 13.751], [7.769, 8.031, 7.661], [0.219, 3.044, 10.163], [6.704, 9.218, 7.691], [10.49, 6.49, 8.77], [10.138, 0.494, 14.65], [3.265, 4.152, 5.457], [8.193, 6.123, 5.947], [9.105, 8.671, 5.421], [1.235, 2.079, 10.958], [4.903, 1.753, 15.377], [9.073, 0.564, 9.725], [6.763, 0.003, 12.299], [9.963, 10.041, 5.733], [0.976, 9.902, 5.214], [5.645, 8.907, 6.506], [2.952, 1.328, 8.406], [5.758, 0.488, 11.135], [7.464, 0.768, 15.579], [2.537, 5.807, 12.889], [4.693, 5.587, 10.812], [9.395, 0.355, 11.286], [5.921, 0.495, 15.229], [1.359, 6.749, 12.229], [2.338, 2.895, 5.984], [8.13, 0.887, 12.173], [3.845, 6.591, 9.839], [9.715, 5.102, 8.947], [3.351, 7.867, 7.58], [0.69, 3.065, 5.852], [9.98, 10.101, 7.356], [4.397, 5.188, 6.095], [5.807, 0.622, 9.508], [6.089, 9.505, 9.175], [3.418, 7.089, 17.8], [5.934, 4.643, 5.892], [2.359, 10.478, 5.829], [3.961, 5.355, 7.663], [3.424, 9.337, 5.407], [2.252, 0.192, 7.461], [2.692, 1.472, 5.234], [4.458, 0.77, 8.669], [8.807, 7.499, 6.554], [10.143, 7.243, 7.417], [4.354, 6.725, 5.48], [10.317, 7.298, 10.158], [9.974, 5.067, 11.594], [6.509, 2.092, 9.192], [9.003, 0.622, 8.137], [7.481, 0.161, 7.707], [3.473, 5.01, 11.778], [3.97, 4.976, 23.357], [5.12, 3.225, 23.782], [8.067, 8.551, 19.627], [5.514, 3.246, 18.476], [9.094, 1.863, 15.684], [0.322, 10.023, 18.269], [10.37, 3.235, 23.786], [1.389, 0.148, 19.89], [1.61, 6.486, 20.124], [1.499, 3.275, 20.116], [2.678, 3.233, 23.733], [6.348, 5.954, 14.809], [5.44, 4.977, 21.968], [3.509, 6.659, 13.838], [4.884, 4.187, 16.646], [5.439, 8.478, 21.966], [10.366, 10.234, 23.781], [5.632, 10.168, 18.221], [7.924, 10.232, 23.731], [7.966, 8.482, 21.774], [5.441, 1.48, 21.963], [6.782, 3.222, 20.151], [2.675, 10.23, 23.728], [9.223, 10.332, 19.606], [1.749, 8.527, 18.323], [2.719, 1.485, 21.774], [4.048, 3.156, 19.894], [2.717, 8.484, 21.769], [9.758, 1.4, 17.563], [5.117, 10.229, 23.778], [5.114, 6.727, 23.781], [7.256, 6.708, 20.066], [8.089, 4.88, 19.652], [1.305, 10.235, 22.256], [2.721, 1.64, 19.623], [7.968, 4.981, 21.776], [10.366, 6.731, 23.782], [9.792, 5.362, 18.733], [7.923, 6.735, 23.732], [2.133, 2.37, 14.889], [6.558, 3.229, 22.256], [8.116, 1.464, 19.636], [1.308, 3.235, 22.258], [3.999, 9.22, 18.798], [7.682, 3.402, 14.967], [7.97, 1.484, 21.775], [6.691, 10.244, 20.098], [7.927, 3.232, 23.733], [2.912, 4.947, 19.694], [3.967, 8.478, 23.354], [9.218, 8.482, 23.359], [0.226, 3.446, 18.268], [6.554, 6.729, 22.257], [9.221, 4.981, 23.36], [2.673, 6.734, 23.724], [3.973, 1.478, 23.357], [9.825, 8.115, 18.743], [2.945, 1.372, 16.39], [6.556, 10.23, 22.256], [0.189, 8.484, 21.969], [1.74, 10.448, 16.693], [9.295, 3.081, 19.661], [1.876, 2.278, 17.844], [1.731, 4.882, 18.03], [9.221, 1.484, 23.36], [0.76, 6.698, 18.283], [0.191, 1.488, 21.97], [2.718, 4.979, 21.772], [1.303, 6.733, 22.253], [6.747, 1.539, 18.155], [4.207, 1.352, 18.128], [0.189, 4.983, 21.967], [0.045, 8.016, 15.696], [4.804, 5.264, 19.077], [5.572, 4.489, 9.932], [10.359, 9.774, 15.069], [8.606, 8.48, 12.136], [0.214, 6.812, 16.201], [9.964, 9.183, 16.334], [9.052, 7.234, 12.487], [5.906, 0.062, 13.646], [5.239, 9.911, 16.21], [5.562, 3.885, 14.68], [9.829, 3.748, 16.463], [6.873, 8.602, 18.05], [0.338, 8.605, 14.462], [5.456, 7.401, 13.583], [3.114, 8.315, 18.309], [5.518, 6.339, 17.428], [10.217, 3.11, 13.996], [7.303, 8.916, 12.274], [9.223, 4.895, 14.823]]}, "structure_after_r2SCAN": {"cell_angstrom": [10.5, 10.5, 29.0], "elements": "O O O O O Si Si Si Si O Si Si O O O O O O O O Si Si O O Si Si O O O O Si O O Si Si O O Si O O Si Si Si Si O Si O O O O O O Si Si O O O Si O O O O O Si O O O O O Si O O Hf O Hf Hf Hf Hf O O O O O O O O O O O Hf O O O O O O O O O O O O O O Hf Hf Hf O O O O O Hf Hf Hf O O O O O Hf Hf Hf Hf Hf Hf O Hf O Hf Hf O O O O O Hf Hf O O Hf O O O B O O B B O O O O O Bi O O O Bi B Bi O O Bi", "tags": "01101001111001001110010101100011110000111111101110000111000000000011100122111121112121122122212112121221121221212121121212212222112211112122211211111111111111111111", "positions_angstrom": [[1.5, 6.109, 8.549], [0.422, 0.942, 11.615], [9.648, 9.318, 11.662], [9.453, 1.032, 5.222], [7.501, 4.696, 18.006], [4.208, 8.184, 6.227], [9.647, 2.476, 6.017], [9.626, 4.191, 10.271], [10.364, 6.667, 11.631], [5.776, 6.419, 11.752], [6.874, 3.689, 9.299], [3.072, 6.487, 8.416], [7.533, 4.379, 7.918], [8.108, 3.682, 10.366], [8.498, 3.562, 5.603], [2.8, 2.696, 7.541], [2.31, 1.528, 9.865], [2.037, 2.757, 12.244], [1.843, 4.811, 13.807], [9.347, 2.106, 7.58], [7.524, 4.675, 6.332], [1.61, 3.19, 13.761], [7.769, 8.031, 7.661], [0.264, 3.067, 10.189], [6.704, 9.218, 7.691], [10.487, 6.483, 8.767], [10.484, 0.535, 14.657], [3.265, 4.152, 5.457], [8.193, 6.123, 5.947], [9.105, 8.671, 5.421], [1.305, 2.117, 10.975], [5.255, 1.823, 15.43], [9.133, 0.53, 9.717], [6.868, 0.061, 12.272], [9.963, 10.041, 5.733], [0.976, 9.902, 5.214], [5.645, 8.907, 6.506], [2.952, 1.328, 8.406], [5.831, 0.519, 11.125], [7.823, 0.895, 15.447], [2.592, 5.892, 12.848], [4.742, 5.636, 10.807], [9.491, 0.368, 11.282], [6.27, 0.573, 15.225], [1.371, 6.762, 12.173], [2.338, 2.895, 5.984], [8.23, 0.944, 12.134], [3.871, 6.611, 9.818], [9.728, 5.087, 8.932], [3.351, 7.867, 7.58], [0.69, 3.065, 5.852], [9.98, 10.101, 7.356], [4.397, 5.188, 6.095], [5.812, 0.632, 9.502], [6.085, 9.507, 9.168], [3.784, 7.068, 17.682], [5.934, 4.643, 5.892], [2.359, 10.478, 5.829], [3.961, 5.355, 7.663], [3.424, 9.337, 5.407], [2.252, 0.192, 7.461], [2.692, 1.472, 5.234], [4.458, 0.77, 8.669], [8.807, 7.499, 6.554], [10.143, 7.243, 7.417], [4.354, 6.725, 5.48], [10.283, 7.309, 10.133], [9.977, 5.088, 11.577], [6.513, 2.101, 9.163], [9.003, 0.622, 8.137], [7.481, 0.161, 7.707], [3.524, 5.064, 11.766], [4.442, 5.036, 23.38], [5.592, 3.285, 23.805], [8.544, 8.622, 19.645], [5.955, 3.303, 18.5], [9.476, 1.937, 15.709], [0.777, 10.093, 18.279], [10.842, 3.295, 23.809], [1.869, 0.186, 19.889], [2.084, 6.57, 20.125], [1.94, 3.334, 20.142], [3.15, 3.293, 23.756], [6.37, 6.132, 14.825], [5.913, 5.036, 21.991], [3.516, 6.837, 13.735], [5.307, 4.25, 16.68], [5.912, 8.538, 21.989], [10.839, 10.294, 23.804], [6.089, 10.203, 18.225], [8.397, 10.292, 23.754], [8.439, 8.542, 21.797], [5.913, 1.539, 21.986], [7.223, 3.285, 20.165], [3.147, 10.29, 23.752], [9.675, 10.422, 19.598], [2.206, 8.6, 18.233], [3.191, 1.545, 21.796], [4.497, 3.211, 19.909], [3.19, 8.543, 21.792], [10.203, 1.462, 17.529], [5.589, 10.288, 23.801], [5.587, 6.786, 23.804], [7.717, 6.781, 20.075], [8.534, 4.954, 19.674], [1.778, 10.294, 22.278], [3.164, 1.703, 19.656], [8.44, 5.04, 21.799], [10.838, 6.791, 23.805], [10.241, 5.43, 18.762], [8.395, 6.795, 23.755], [2.493, 2.474, 14.868], [7.031, 3.289, 22.279], [8.532, 1.526, 19.666], [1.781, 3.295, 22.281], [4.51, 9.131, 18.715], [8.051, 3.597, 15.082], [8.442, 1.544, 21.798], [7.133, 10.31, 20.11], [8.399, 3.292, 23.756], [3.351, 4.997, 19.725], [4.44, 8.538, 23.377], [9.69, 8.541, 23.382], [0.656, 3.515, 18.302], [7.027, 6.788, 22.28], [9.693, 5.041, 23.383], [3.146, 6.793, 23.748], [4.445, 1.538, 23.38], [10.314, 8.191, 18.791], [3.327, 1.486, 16.408], [7.028, 10.29, 22.279], [0.662, 8.543, 21.992], [2.174, 10.531, 16.635], [9.722, 3.132, 19.668], [2.294, 2.337, 17.881], [2.168, 4.924, 18.06], [9.694, 1.544, 23.384], [1.234, 6.759, 18.301], [0.663, 1.547, 21.993], [3.191, 5.038, 21.794], [1.776, 6.792, 22.276], [7.189, 1.607, 18.141], [4.62, 1.361, 18.161], [0.661, 5.042, 21.99], [0.362, 8.065, 15.722], [5.231, 5.335, 19.1], [5.602, 4.51, 9.938], [10.676, 9.81, 15.071], [8.672, 8.517, 12.129], [0.533, 6.861, 16.229], [10.377, 9.255, 16.375], [9.076, 7.26, 12.478], [6.082, 0.146, 13.649], [5.715, 9.937, 16.21], [5.962, 3.97, 14.71], [10.284, 3.821, 16.474], [7.407, 8.715, 18.039], [0.551, 8.609, 14.444], [5.483, 7.516, 13.549], [3.557, 8.311, 18.204], [5.946, 6.394, 17.438], [10.485, 3.097, 14.031], [7.376, 8.972, 12.213], [9.681, 4.987, 14.881]]}, "run_times": ["melt and quench of 2 cells with the learned potential PET-MAD, 64 runs (164 atoms): 2,165 to 8,249 s each on 4 vCPUs (AMD EPYC, Intel Xeon).", "r²SCAN relaxation, 128 runs (164 atoms): 113 to 926 s each on 16 vCPUs (AMD EPYC, Intel Xeon).", "HSE06 single point, 4 runs (164 atoms): 850 to 1,168 s each on 16 vCPUs (Intel Xeon)."]}